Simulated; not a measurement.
{"formula": "LuVO4", "space_group": "I4_1/amd", "property": "core-level shift in X-ray photoemission", "of": {"line": "O 1s", "reference": "IrO₂, in space group 136"}, "method": {"name": "r²SCAN without spin–orbit coupling, with a core electron taken out of one atom in a supercell of 48 atoms, and the valence electrons relaxed (ΔSCF). Our own script subtracts the reference crystal's result", "program": "VASP 6.6.1, with our DFT code and pydefect 0.10.1 for a charged supercell's images", "known_error": "In our tests on 16 lines of oxides with a gap, 11 shifts were 0.4 to 1.5 eV above the measured ones, by 1.1 on average, and the others, which were Ti's and those of the narrow-gap Bi₂O₂Se, were up to 0.8 below them."}, "notes": ["The hole leaves the supercell charged. The screening part includes a correction of +0.59 eV for its periodic images, with the electrons' permittivity of 3.9 to 4.6 that our DFT code gives in r²SCAN.", "Counted from the valence band's top, as the known error's measurements of such crystals are too, a shift tells as much of that top as of the atom's charge. Counted from the Fermi level, as most spectra are, the line would lie higher by up to that top's real distance from the conduction band. The top is r²SCAN's, whose error differs between kinds of state, so a small shift between two crystals with unlike tops may be the functional's.", "The f states of Lu are treated as ordinary bands, without spin–orbit coupling or a correction for their correlation. If they lie at the valence band's top, the energy, which is counted from there, is less sure than usual.", "A positive shift is a higher binding energy than the reference's. The initial-state part is from the level's depth in the ground state, and the screening part is positive where the hole is screened less well than in the reference. Satellites, vibrations and surfaces are left out.", "The level's depth is from the crystal's own cell, and the screening part from two runs of the supercell with the same settings, with the hole and without. There the hole's atom is a species of its own, and the others may have softer PAW files.", "The reference was calculated at its measured structure.", "The remaining notes are on the crystal's structure and ground state.", "In our tests on thirteen oxides of pentavalent V, the gap in r²SCAN was from 13% narrower than the measured one to 30% wider, and more often wider."], "structure": {"origin_choice": 2, "cell": {"a": 7.016, "c": 6.215}, "sites": [["Lu", "4a", 0, 0.75, 0.125], ["V", "4b", 0, 0.25, 0.375], ["O", "16h", 0, 0.0631, 0.1996]], "relaxed_in": "r²SCAN", "starting_structure": "a measured one from the Crystallography Open Database"}, "values": {"binding_energy_from_the_valence_band_top_eV": 527.84, "binding_energy_shift_eV": -2.16, "initial_state_part_eV": -3.52, "screening_part_eV": 1.36, "counted_from": "the valence band's top", "reference_counted_from": "the Fermi level"}, "ground_state": {"method": "r²SCAN", "program": "our DFT code", "energy_above_hull_meV_per_atom": 0, "magnetic_order": "none"}, "run_times": {"this_property": ["Our DFT code, r²SCAN DFPT permittivity and Born charges with their ground state (12 atoms, 4×4×4 k-mesh, 4×4×4 k-mesh for the density and further k-points of its own for the field's response): 15 s on 4 vCPUs (AMD EPYC).", "pydefect, image-charge correction: 3 s on 4 vCPUs (AMD EPYC).", "Its runs, timed or not, include those on its reference."]}}